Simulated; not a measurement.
{"formula": "RbGaMo2O8", "space_group": "P-3m1", "property": "effective masses", "method": {"name": "r²SCAN without spin–orbit coupling or phonons, as the bare bands' conductivity masses, averaged over each edge's carriers at 300 K", "program": "The DFT code and BoltzTraP2 26.3.1"}, "notes": ["A carrier's mass is the harmonic mean over directions.", "The distance to the next band is the least at one k-point, among the states within 0.1 eV of the edge.", "The remaining notes are on the crystal's structure and ground state.", "In a wide-gap oxide of Ti, V, Nb, Ta, Mo or W, the gap in r²SCAN is typically 0 to 15% below the measured edge of absorption, by our tests."], "caution": "Some of these results are doubtful; see the notes after them.", "values": {"electron_mass_mₑ": 4.2, "electron_masses_by_direction_mₑ": {"in the ab plane": 3.0, "along c": 20}, "electron_density_of_states_mass_mₑ": 9.0, "effective_density_of_conduction_states_at_300_K_per_cm3": 6.8e+20, "conduction_bottom_at": "M", "distance_to_the_next_conduction_band_eV": 0.07, "hole_mass_mₑ": 3.7, "hole_masses_by_direction_mₑ": {"in the ab plane": 2.8, "along c": 9.4}, "hole_density_of_states_mass_mₑ": 7.5, "effective_density_of_valence_states_at_300_K_per_cm3": 5.2e+20, "valence_top_at": "Γ", "distance_to_the_next_valence_band_eV": 0.03}, "structure": {"cell": {"a": 5.65, "c": 7.484}, "sites": [["Rb", "1a", 0, 0, 0], ["Ga", "1b", 0, 0, 0.5], ["Mo", "2d", "1/3", "2/3", 0.2721], ["O", "2d", "1/3", "2/3", 0.0422], ["O", "6i", 0.1605, 0.8395, 0.345]], "relaxed_in": "r²SCAN", "starting_structure": "a calculated one from the Open Quantum Materials Database"}, "ground_state": {"method": "r²SCAN", "program": "dft", "energy_above_hull_meV_per_atom": 0, "magnetic_order": "none"}, "notes_on_the_results": {"on_the_method": {"known_error": "We have no test on bands as narrow as its electrons' and holes', whose masses depend strongly on the functional, and whose real carriers often hop as small polarons."}}, "run_times": {"this_property": ["r²SCAN single point with band energies, 2 runs (12 atoms, 48 k-points): 6 s (bands at 1 k-point) and 10 s (bands at 38 k-points) on 4 vCPUs (Intel Xeon).", "r²SCAN single point with band energies, 4 runs (12 atoms, 48 k-points): from 8 s (bands at 264 k-points) to 22 s (bands at 320 k-points) on 16 vCPUs (Intel Xeon), summing to 51 s.", "BoltzTraP2, band interpolation and Boltzmann transport (12 atoms, 10 bands, 495 irreducible k-points): 8 s on 4 vCPUs (AMD EPYC).", "Together these used 15 vCPU-minutes."]}}